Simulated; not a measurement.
{"formula": "CaAg10In2", "space_group": "Fmmm", "property": "electric field gradients and quadrupole couplings", "method": {"name": "r²SCAN", "program": "dft", "known_error": "In our tests on 74 crystals, 83 quadrupole couplings of various elements lay typically 10% from the measured ones, and within 25% four times in five, though small ones can be far off."}, "notes": ["The gradients are for atoms at rest. Vzz is the tensor's principal value of largest size. A coupling is the size of eQVzz/h, for the isotope's tabulated quadrupole moment Q (Stone, IAEA, INDC(NDS)-0833, 2021). A site's number counts its element's sites in the structure's order.", "Spin–orbit coupling is left out, which can move the gradients at and beside In. In our tests it moved some heavy elements' by next to nothing, and Bi's in Bi₂Se₃ by over half."], "caution": "Some of these results are doubtful; see the notes after them.", "structure": {"cell": {"a": 5.602, "b": 13.312, "c": 13.798}, "sites": [["Ca", "4a", 0, 0, 0], ["Ag", "8e", 0.25, 0.25, 0], ["Ag", "16m", 0, 0.1085, 0.3944], ["Ag", "16m", 0, 0.1804, 0.1719], ["In", "8d", 0.25, 0, 0.25]], "relaxed_in": "r²SCAN", "starting_structure": "a calculated one from the Alexandria database"}, "values": {"sites": {"Ca": {"Vzz_1e21_V_per_m2": -0.11, "asymmetry": 0.8, "isotope": "43Ca", "quadrupole_coupling_size_MHz": 0.107, "highest_NQR_line_MHz": 0.021}, "Ag1": {"Vzz_1e21_V_per_m2": 6.58, "asymmetry": 0.89}, "Ag2": {"Vzz_1e21_V_per_m2": -5.86, "asymmetry": 0.07}, "Ag3": {"Vzz_1e21_V_per_m2": 2.95, "asymmetry": 0.94}, "In": {"Vzz_1e21_V_per_m2": -4.87, "asymmetry": 0.37, "Vzz_axis": "at 54° to its shortest bond (to In)", "isotope": "115In", "quadrupole_coupling_size_MHz": 90.9, "highest_NQR_line_MHz": 15.0}}}, "ground_state": {"method": "r²SCAN", "program": "dft", "energy_above_hull_meV_per_atom": 73, "magnetic_order": "none"}, "notes_on_the_results": {"notes": ["At In, a coarser mesh of k-points changes the gradient by 11%.", "By Löwdin's projections, In's p orbital along the axis of Vzz holds 0.93 electrons, and the two across it 0.90 each on average. These counts move charge from anions to cations, so they compare only between sites with like neighbours, and to about 0.03 electron. In our tests an imbalance of under 0.2 electron followed the gradient poorly.", "At Ca, Ag1, Ag2 and Ag3, a coarser mesh of k-points may change the gradient by up to a quarter, or by 0.04 × 10²¹ V/m² where it is small.", "Where the asymmetry is near 1, Vzz's sign and axis say little."]}, "run_times": {"this_property": ["r²SCAN single point with electric field gradients, 2 runs (13 atoms): 11 s (360 k-points) and 23 s (768 k-points) on 16 vCPUs (Intel Xeon).", "r²SCAN single point (13 atoms, 375 k-points): 21 s on 16 vCPUs (Intel Xeon).", "Together these used 15 vCPU-minutes."]}}